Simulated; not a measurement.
{"formula": "Ag4ZnIn2", "space_group": "C2/m", "property": "optical response and colour of a metal", "method": {"name": "r²SCAN", "program": "dft", "known_error": "In our tests on 21 metals, its reflectance near 633 nm missed the measured one by 4 percentage points in the median, but by 19 to 28 in copper, TiN and AuAl₂, and in an earlier test by 38 in VN."}, "notes": ["The spectrum is that of independent particles, without local fields or spin–orbit coupling. The free electrons' damping isn't calculated, but taken as 0.1 eV. The transitions between bands are smeared by 0.1 eV, and their lifetimes, which would smooth peaks and dips, are left out.", "A reflectance is a flat surface's at normal incidence, and the colour is that of its mirror reflection in daylight. They and ε are means over polarisations. The film is free-standing and has that mean ε, and the sunlight is AM1.5G. The sphere is far smaller than the wavelength, and a value for a range is a mean over photon energy.", "r²SCAN puts the filled d bands of Ag too high, so any transitions from them begin too low, in a true metal by some tenths of an eV.", "The lowest plasmon is taken as the first energy at which ε₁ rises through zero with an ε₂ under 2, or under 5 if that zero is sharp. The strongest peak of energy loss can lie far higher. Over 8 eV ε₁ often grazes zero, so the plasmon can be many eV wide, and another zero could have counted. Its energy hasn't been tested against measurement."], "structure": {"cell": {"a": 11.88, "b": 3.045, "c": 7.452, "beta": 93.84}, "sites": [["Ag", "4i", 0.078, 0, 0.3671], ["Ag", "4i", 0.3244, 0, 0.9002], ["Zn", "2a", 0, 0, 0], ["In", "4i", 0.3498, 0, 0.3106]], "relaxed_in": "r²SCAN", "starting_structure": "a calculated one from the Alexandria database"}, "values": {"unscreened_plasma_energy_of_free_electrons_eV": 6.79, "least_unscreened_plasma_energy_over_polarisations_eV": 5.63, "polarisation_of_plasmon_and_onset": "in the direction in which the crystal conducts best", "lowest_plasmon_eV": 10.22, "interband_onset_eV": null, "reflectance_percent": {"450 nm": 75, "550 nm": 75, "633 nm": 77, "650 nm": 78}, "permittivity_at_633_nm": {"ε1": -20, "ε2": 20}, "interband_ε2": {"0.5 eV": 88, "0.75 eV": 63, "1 eV": 49, "1.25 eV": 35, "1.5 eV": 28, "2 eV": 18, "3 eV": 8.3, "5 eV": 2.6}, "plasmonic_quality_−ε1/ε2_at_633_nm": 1.0, "colour_CIELAB": {"L*": 90, "a*": 1, "b*": 1, "C*": 1}, "sunlight_absorbed_by_an_opaque_piece_percent": 21, "daylight_through_a_10_nm_film_percent": 21, "width_of_hyperbolic_range_eV": 0.0, "absorption_of_a_small_sphere_in_water_um2_per_um3": {"400 to 700 nm": 12, "700 to 1350 nm": 2.5}, "mean_interband_ε2_from_800_to_2500_nm": 50}, "ground_state": {"method": "r²SCAN", "program": "dft", "energy_above_hull_meV_per_atom": 65, "magnetic_order": "none"}, "notes_on_the_results": {"notes": ["The free electrons' plasma energy is 6.79 eV (7.5 at 32° from a, 7.1 along b and 5.6 at 28° from c). The plasmon is given for light polarised in the direction in which the crystal conducts best. With the transitions between bands, the lowest plasmon lies at 10.22 eV, where that polarisation's ε₁ rises through zero and ε₂, with the free electrons' part, is 1.2.", "For light polarised in the direction in which the crystal conducts best, the ε₂ of the transitions between bands is already over 1 at 0.3 eV, the lowest energy that is looked at, so no onset is given. A clear window, in which it stays under 1 just above the plasmon, is looked for only where the plasmon lies under 5 eV.", "At 633 nm, by axis, ε is −27 + 15i along b, −19 + 17i along a and −15 + 27i perpendicular to the ab plane. Depending on the polarisation, the reflectance runs from 71 to 83%, a contrast of 13 points by the unrounded values.", "Between 0.5 and 5 eV, a small sphere of it in water absorbs with its most prominent peak at 4.71 eV, where its cross-section for each volume is 181 μm² per μm³ and ε is −3.0 + 2.4i for the polarisation that absorbs most. The sphere's plasmon needs ε₁ near −3.5 and a small ε₂."]}, "run_times": {"this_property": ["r²SCAN single point with independent-particle optics (7 atoms, 450 k-points, 225-point k-mesh for the optics, 99 bands, k·p interpolation between the k-points): 2.0 min on 4 vCPUs (AMD EPYC)."]}}